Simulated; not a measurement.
{"formula": "In(SeO3)(OH)", "space_group": "P-1", "property": "surface energy and band edges", "of": {"face": "(0 1 1)", "termination": "SeO (out of SeO2), with O at 0.43 Å, O (out of SeO2) at 1.50 Å and InO at 1.72 Å beneath it as cut"}, "method": {"name": "r²SCAN on a slab, with HSE06 for the band edges that are marked so", "program": "dft", "known_error": "In our tests on ten faces, ionisation energies were on average 0.4 eV off in HSE06 and 0.8 in r²SCAN, and up to 1.1 and 1.7 too low (MgO), and seven faces' affinities 0.3 and 0.4 eV off on average, and up to 0.9 and 1.2; the surface energy is untested."}, "notes": ["The band edges are the crystal's own, and leave out the face's states in the gap.", "The cut isn't flat, but goes round some atoms.", "The cut breaks 6.3 In–O (2.22 to 2.23 Å) bonds per nm², for the two new faces together.", "The slab is bare and stoichiometric. A learned potential (PET-OMat) chose its cut and starting positions, from which r²SCAN relaxed it, with its middle held. A reconstruction may have been missed.", "The remaining notes are on the crystal's structure and ground state.", "The gap in r²SCAN is typically 20 to 30% too narrow, by our tests."], "caution": "The crystal's structure or ground state is in some doubt; see the notes after the results.", "structure": {"cell": {"a": 5.686, "b": 8.051, "c": 8.171, "alpha": 87.96, "beta": 79.69, "gamma": 83.1}, "sites": [["In", "2i", 0.1075, 0.0211, 0.1857], ["In", "2i", 0.308, 0.6853, 0.4862], ["H", "2i", 0.1564, 0.2393, 0.3918], ["H", "2i", 0.4873, 0.0792, 0.6972], ["Se", "2i", 0.102, 0.3596, 0.765], ["Se", "2i", 0.4285, 0.7297, 0.8817], ["O", "2i", 0.0082, 0.2146, 0.3598], ["O", "2i", 0.1432, 0.1565, 0.7074], ["O", "2i", 0.151, 0.5647, 0.3056], ["O", "2i", 0.1677, 0.8656, 0.959], ["O", "2i", 0.3269, 0.4367, 0.615], ["O", "2i", 0.3549, 0.8826, 0.3148], ["O", "2i", 0.36, 0.1806, 0.0469], ["O", "2i", 0.4737, 0.7852, 0.678]], "relaxed_in": "r²SCAN", "starting_structure": "a calculated one from the Materials Project", "slab": {"atoms": 84, "thickness_A": 17.1, "surface_cell": {"a": 5.69, "b": 11.26, "gamma": 92.5}}}, "values": {"surface_energy_J_per_m2": 0.4, "ionisation_energy_eV": 7.23, "electron_affinity_eV": 2.99, "ionisation_energy_hse06_eV": 7.85, "electron_affinity_hse06_eV": 2.69, "gap_at_face_eV": 4.11, "filled_surface_states_above_valence_top_eV": 0.13, "tensile_surface_stress_averaged_over_directions_N_per_m": 0.3, "outer_atoms_move_out_from_slab_middle_A": {"Se": -0.01, "O": -0.15}}, "ground_state": {"method": "r²SCAN", "program": "dft", "energy_above_hull_meV_per_atom": 0, "magnetic_order": "none"}, "notes_on_the_results": {"notes": ["The remaining notes are on the crystal's structure and ground state.", "Learned potentials relaxed some other structures of this formula and put them higher, and DFT didn't calculate them, so one may still be lower."]}, "run_times": {"this_property": ["The learned potential PET-OMat, first guess at the structure, which DFT may not use (28 atoms): 6 s on 4 vCPUs (AMD EPYC).", "The learned potential PET-OMat, screening and relaxations of candidate slabs, 3 runs (at most 128 atoms): from 2.7 min (1 face) to 11 min (12 faces) on 16 vCPUs, summing to 18 min.", "r²SCAN relaxation in a fixed cell, 6 runs (6 k-points, cell with vacuum): from 40 s (56 atoms, 6 steps) to 2.2 min (84 atoms, 10 steps) on 16 vCPUs (Intel Xeon), summing to 6.4 min.", "r²SCAN single point, 12 runs: from 7 s (28 atoms, 48 k-points) to 69 s (84 atoms, 12 k-points, cell with vacuum) on 16 vCPUs (Intel Xeon), summing to 6.1 min.", "r²SCAN single point with band energies, 3 runs (84 atoms, cell with vacuum): from 80 s to 1.9 min (both of those: 12 k-points, bands at 29 k-points) on 16 vCPUs (Intel Xeon), summing to 4.9 min.", "r²SCAN single point with band energies, 2 runs (28 atoms, bands at 1 k-point): 18 s (18 k-points) and 22 s (24 k-points) on 4 vCPUs (Intel Xeon).", "HSE06 single point, 4 runs: from 37 s (28 atoms, 18 k-points) to 2.7 min (56 atoms, 6 k-points, cell with vacuum) on 16 vCPUs (Intel Xeon), summing to 7.0 min.", "Together these used 11 vCPU-hours.", "These runs were for 3 cuts of its faces together."]}}